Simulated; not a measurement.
{"formula": "Ba3Pt8Au", "space_group": "R3m", "property": "orbital make-up of the electronic states", "method": {"name": "r²SCAN, with Löwdin's projections of the states", "program": "our DFT code", "known_error": "In our tests on 61 crystals, our DFT code and VASP agreed within 0.05 eV on a centre and 1 point on a share nine times in ten, but another choice of orbitals often changes a share by 10 to 60% of itself, and typically moves a centre by 0.1 eV, or by 0.3 for an early metal's d and 0.7 for a metal's p."}, "notes": ["Our DFT code projects the states on free atoms' orbitals, made orthogonal by Löwdin's method, and our own script averages over energy, so counts and shares are approximate.", "A shell's centre is the mean energy of the middle 80% of its filled states, over all its element's atoms, and its marks are the means around their 10% and 90% points. Its count includes its share of the bonds, so a formally empty shell has one too.", "Energies are from the Fermi level, and states are counted down to −12 eV, or −17 for Ba 5p. A shell may have gaps between its marks, so its centre is a mean and needn't be a level. Weight in a distant band can pull a mark far out, and the centre too.", "Densities of states are of both spins, and are converged to about 5%, except beside narrow peaks and in dips. Those at the Fermi level are averaged over about 0.1 eV, so beside a steep edge they take in its tail.", "The rest of the states lies in shells that aren't named, such as most elements' outer s, or in no orbital, as between the atoms. Most metals' empty p shells aren't projected on, so their neighbours' counts and shares take in part of that weight.", "The empty d shell of Ba is projected on for the shares, and not for the counts.", "The d shell of Ba is wide enough to take in part of the neighbours' states, so its weight at the Fermi level can be too high.", "These states are calculated without spin–orbit coupling, which would split Au 5d, Ba 5p and Pt 5d."], "structure": {"cell": {"a": 5.559, "c": 27.235}, "sites": [["Ba", "3a", 0, 0, 0], ["Ba", "3a", 0, 0, 0.1279], ["Ba", "3a", 0, 0, 0.5086], ["Pt", "3a", 0, 0, 0.315], ["Pt", "3a", 0, 0, 0.8157], ["Pt", "9b", 0.1661, 0.8339, 0.9011], ["Pt", "9b", 0.1684, 0.8316, 0.3965], ["Au", "3a", 0, 0, 0.6319]], "relaxed_in": "r²SCAN", "starting_structure": "a calculated one from the Alexandria database"}, "values": {"filled_shells": {"Ba 5p": {"electrons_per_atom": 6.0, "centre_eV": -12.8, "lower_mark_eV": -13.7, "upper_mark_eV": -10.7}, "Pt 5d": {"electrons_per_atom": 9.1, "centre_eV": -2.71, "lower_mark_eV": -4.7, "upper_mark_eV": -1.0}, "Au 5d": {"electrons_per_atom": 9.8, "centre_eV": -3.26, "lower_mark_eV": -4.4, "upper_mark_eV": -1.6}}, "states_at_the_fermi_level_per_eV_per_atom": 0.67, "mean_states_per_eV_per_atom_in_ranges_from_the_fermi_level": {"−1.5 to 0 eV": 1.14, "−0.3 to 0 eV": 0.63, "0 to 0.3 eV": 0.44, "0 to 1.5 eV": 0.29}, "shares_at_the_fermi_level_percent": {"Pt 5d": 63, "Ba 5d": 12, "Au 5d": 1, "the rest": 24}, "states_at_the_fermi_level_per_eV_per_atom_of_its_element": {"Ba 5d": 0.31, "Pt 5d": 0.64, "Au 5d": 0.068}}, "ground_state": {"method": "r²SCAN", "program": "our DFT code", "energy_above_hull_meV_per_atom": 69, "magnetic_order": "none"}, "notes_on_the_results": {"notes": ["Within 1.5 eV of the Fermi level the density of states, per eV and atom and averaged over about 0.1 eV, is highest (2.72) at −1.40 eV. Within 1.5 eV of the Fermi level it is lowest (0.16) at +1.35 eV."]}, "run_times": {"this_property": ["Our DFT code, r²SCAN single point with density of states, 2 runs (12 atoms, 8×8×8 k-mesh, 14×14×14 k-mesh for the density of states): 83 s to 3.5 min each on 16 vCPUs.", "Of these, the runs added for the analysis of the shells (methods run: r²SCAN) used 56 vCPU-minutes.", "Of these, the runs added for the analysis of the Fermi level (methods run: r²SCAN) used 22 vCPU-minutes.", "A calculation may also rest on runs that weren't added for it."]}}